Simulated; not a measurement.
{"formula": "Li4Hg4In3", "space_group": "P2/m", "property": "electric field gradients and quadrupole couplings", "method": {"name": "r²SCAN", "program": "dft", "known_error": "These runs use's own PAW data, which differ from the ground state's."}, "notes": ["The gradients are for atoms at rest. Vzz is the tensor's principal value of largest size. A coupling is the size of eQVzz/h, for the isotope's tabulated quadrupole moment Q (Stone, IAEA, INDC(NDS)-0833, 2021). A site's number counts its element's sites in the structure's order.", "Spin–orbit coupling is left out, which can move the gradients at and beside Hg and In. In our tests it moved some heavy elements' by next to nothing, and Bi's in Bi₂Se₃ by over half."], "caution": "Some of these results are doubtful; see the notes after them.", "values": {"sites": {"Li1": {"Vzz_1e21_V_per_m2": 0.05, "asymmetry": 0.03, "isotope": "7Li", "quadrupole_coupling_size_MHz": 0.045, "highest_NQR_line_MHz": 0.023}, "Li2": {"Vzz_1e21_V_per_m2": 0.05, "asymmetry": 0.09, "isotope": "7Li", "quadrupole_coupling_size_MHz": 0.047, "highest_NQR_line_MHz": 0.023}, "Hg1": {"Vzz_1e21_V_per_m2": 17.9, "asymmetry": 0.83, "Vzz_axis": "along b", "isotope": "201Hg", "quadrupole_coupling_size_MHz": 167, "highest_NQR_line_MHz": 92.8}, "Hg2": {"Vzz_1e21_V_per_m2": 16.1, "asymmetry": 0.53, "Vzz_axis": "along b", "isotope": "201Hg", "quadrupole_coupling_size_MHz": 151, "highest_NQR_line_MHz": 78.9}, "In1": {"Vzz_1e21_V_per_m2": -6.01, "asymmetry": 0.69, "isotope": "115In", "quadrupole_coupling_size_MHz": 112, "highest_NQR_line_MHz": 18.0}, "In2": {"Vzz_1e21_V_per_m2": -5.81, "asymmetry": 0.4, "isotope": "115In", "quadrupole_coupling_size_MHz": 108, "highest_NQR_line_MHz": 17.8}}}, "structure": {"cell": {"a": 7.784, "b": 3.222, "c": 9.599, "beta": 108.99}, "sites": [["Li", "2m", 0.2842, 0, 0.3], ["Li", "2m", 0.2752, 0, 0.8507], ["Hg", "2n", 0.0026, 0.5, 0.6663], ["Hg", "2n", 0.4042, 0.5, 0.109], ["In", "1b", 0, 0.5, 0], ["In", "2n", 0.3503, 0.5, 0.5833]], "relaxed_in": "r²SCAN", "starting_structure": "a calculated one from the Alexandria database"}, "ground_state": {"method": "r²SCAN", "program": "dft", "energy_above_hull_meV_per_atom": 11, "magnetic_order": "none"}, "notes_on_the_results": {"notes": ["At Hg2, a coarser mesh of k-points changes the gradient by 7%.", "At Li1, Li2, In1 and In2, a coarser mesh of k-points may change the gradient by up to a quarter, or by 0.04 × 10²¹ V/m² where it is small.", "We haven't compared a gradient at Hg1 and Hg2 with measurement, so the known error doesn't cover it.", "Where the asymmetry is near 1, Vzz's sign and axis say little."]}, "run_times": {"this_property": ["r²SCAN single point with electric field gradients (11 atoms, 840 k-points): 1.8 min on 4 vCPUs (Intel Xeon).", "r²SCAN single point with electric field gradients on a coarser k-mesh as a check (11 atoms, 384 k-points): 30 s on 4 vCPUs (Intel Xeon).", "Together these used 9.3 vCPU-minutes."]}}